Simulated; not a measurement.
{"formula": "Ba4Sn3O10", "space_group": "I4/mmm", "property": "point defect", "of": {"defect": "interstitial O"}, "method": {"name": "r²SCAN supercell at one k-point, searched from several starting structures in PBEsol, corrected for its size, and set against HSE06's band edges", "program": "VASP 6.6.1, with our DFT code for the band edges and the permittivity, and pydefect 0.10.1 for the correction", "known_error": "This sort of defect wasn't checked systematically, but donors' levels deeper than 0.1 eV were 0.4 eV from measured ones on average, and anion vacancies' 0.6 eV; formation energies were 0.5 eV off for Schottky and Frenkel pairs, nearly all in halides, and a like calculation of neutral oxygen vacancies was 0.8 eV off."}, "notes": ["Charges from +2 to −2 were calculated, in a supercell of 85 atoms whose images lie 9.3 Å apart. There, at one mean-value k-point, away from Γ, VASP relaxed 16 defect structures with PBEsol, and then, with r²SCAN, the best at each charge that the defect held. A relaxation stops, often at its first step in the second functional, once it is predicted to gain under 4 meV more in the first or 8 meV in the second, and that gain is counted. One that runs out of steps may have up to 50 meV left. The size correction (after Kumagai and Oba) uses a static permittivity of 14.9 to 18.6 by axis.", "O₂ is taken as no richer than at 1000 K and 1 bar, and all else is at 0 K.", "The remaining notes are on the crystal's structure and ground state.", "The gap of an oxide of Zn, Cd, In or tetravalent Sn in r²SCAN is often half the real one."], "caution": "Some of these results are doubtful; see the notes after them.", "structure": {"cell": {"a": 4.143, "c": 29.83}, "sites": [["Ba", "4e", 0, 0, 0.2969], ["Ba", "4e", 0, 0, 0.4313], ["Sn", "2a", 0, 0, 0], ["Sn", "4e", 0, 0, 0.1387], ["O", "4c", 0, 0.5, 0], ["O", "4e", 0, 0, 0.0692], ["O", "4e", 0, 0, 0.2078], ["O", "8g", 0, 0.5, 0.1379]], "relaxed_in": "r²SCAN", "starting_structure": "a calculated one from the Alexandria database"}, "values": {"host_band_gap_eV": 3.13, "stable_charges": [1, 0, -2], "further_charges_may_be_stable": true, "transition_levels": [{"charges": "+1/0", "above_valence_band_eV": 0.97, "below_conduction_band_eV": 2.15}, {"charges": "0/-2", "above_valence_band_eV": 2.73, "below_conduction_band_eV": 0.4}], "formation_energy_with_fermi_level_at_valence_band_top_eV": {"+1": 1.05, "0": 2.03, "-1": 4.85, "-2": 7.49}, "formation_energy_with_fermi_level_in_mid_gap_eV": 2.03, "growth_for_these_energies": {"favours_the_defect": "most", "chemical_potentials_from_elements_at_0_K_eV": {"O": -1.1}, "in_equilibrium_with": ["O₂ gas at 1000 K and 1 bar"]}, "opposite_growth": {"chemical_potentials_from_elements_at_0_K_eV": {"O": -3.16}, "in_equilibrium_with": ["elemental Sn", "solid Ba₃Sn₂O₇ from the Materials Project"], "adds_to_formation_energy_eV": 2.06}, "unpaired_electrons": {"+1": 1, "0": 0, "-2": 0}, "capture_of_a_carrier": {"charge_before": 1, "captures": "electron", "zero_phonon_line_eV": 2.15, "relaxation_energy_eV": 0.84, "mean_phonon_energy_meV": 90, "huang_rhys_factor": 9.3, "classical_barrier_to_nonradiative_capture_eV": 0.51, "emission_peak_if_radiative_eV": 1.31, "emission_width_at_300_K_eV": 0.67}}, "ground_state": {"method": "r²SCAN", "program": "our DFT code", "energy_above_hull_meV_per_atom": 0, "magnetic_order": "none"}, "notes_on_the_results": {"notes": ["Aligned by the mean electrostatic potential, HSE06's valence-band top lies 0.82 eV below r²SCAN's, and its conduction-band bottom 0.14 eV above r²SCAN's, whose gap is 2.17 eV with the supercell's settings. These values leave out spin–orbit coupling, which hardly changes the ground state's gap. Unless it is said below, a deep level stays put while those edges move, so its depth changes by that edge's shift.", "The level (0/−2) takes more than one electron at once, but there the charge −1 lies 0.09 eV higher, so near that a negative U isn't shown.", "At a charge of −2, it has 4 Ba at 2.42 Å and 4 O at 2.79 Å. At a charge of 0, it has 1 O at 1.49 Å. At a charge of +1, with one unpaired electron and 68% of the atoms' spin on two O, it has 1 O at 1.37 Å.", "From its element at 0 K, whatever else that would form, it costs 1.10 eV less.", "At a charge of +1 the defect can capture an electron from the conduction-band bottom, which frees 2.15 eV. The atoms then move, by 2.1 amu^½ Å in mass-weighted distance, and give 0.84 eV to phonons, so the emission peaks at 1.31 eV. Of that relaxation, 0.30 eV is the correction for the cell's size, mostly for the ions' polarisation beyond it. The motion and its forces are only those within the cell. By the forces that set off that motion, the phonons' mean energy is 90 meV, and so the Huang–Rhys factor is 9.3. That makes the band 0.65 eV wide at half its height in the cold, and 0.67 eV at 300 K. The two states' parabolas cross 0.51 eV up, which is the classical barrier to capture without light. Any error in HSE06's gap passes into these energies. Stiff modes rule the phonons' mean energy, so the Huang–Rhys factor is a lower bound. In our tests in GaN, this method's emission peaks were 0.15 to 0.9 eV too low.", "With the Fermi level at the valence-band top, the formation energy is 2.15 eV at a charge of +2. By these runs that charge is never stable, and in a larger cell the defect may not keep it.", "Each charge's spin was chosen at a k-point that splits degenerate levels, and in PBEsol unless another came close there, so a higher one may be the true one. Only its likeliest places were calculated, so a lower one may have been missed. Only the nearest neighbours are listed, so longer bonds may be left out. HSE06 often makes so wide a gap too narrow, by a few tenths of an eV or, in the widest, by over 2 eV, so levels may lie further from one edge or both than is given, and one just inside the true gap may be missed. The edges' error also passes into the formation energies of charged states, and of those with a shallow or localised carrier."]}, "run_times": {"this_property": ["Our DFT code, r²SCAN single point (17 atoms, 49 k-points): 8 s on 4 vCPUs (AMD EPYC).", "Our DFT code, HSE06 single point with band energies (17 atoms, 49 k-points, bands at 2 k-points): 71 s on 16 vCPUs (AMD EPYC).", "Our DFT code, r²SCAN single point with band energies (17 atoms, 81 k-points, bands at 4 k-points): 13 s on 4 vCPUs (AMD EPYC).", "Our DFT code, r²SCAN DFPT Γ-point phonons, permittivity and Born charges with their ground state (17 atoms, 81 k-points, further k-points of its own for the field's response): 46 s on 16 vCPUs (AMD EPYC).", "pydefect, finite-size charge corrections, 16 runs: 2 to 3 s each on 4 vCPUs (AMD EPYC), summing to 37 s.", "Its runs, timed or not, include those on the perfect crystal, and any on an element, but not those behind its hull of competing phases."]}}